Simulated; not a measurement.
{"material": "anatase TiO₂ with 2 Gd for Ti and 1 O vacancy in 8 formula units, in the lowest arrangement found, stress-free", "wanted": "its permittivity, soft modes and gap, as a capacitor's dielectric", "series": ["anatase TiO₂ with 2 M for Ti and 1 O vacancy in 8 formula units, in the lowest arrangement found, stress-free: M changes", "anatase TiO₂ with n times 2 Gd for Ti and 1 O vacancy, in the lowest arrangement found, stress-free: the share changes"], "method": "Plane-wave PAW DFT in VASP 6.6.1 (a patched build, r10 and r13), at 0 K and without spin, in a neutral periodic cell, Ti₆Gd₂O₁₅. It has a cutoff of 600 eV, mostly the GW potentials, a correction for Pulay stress, and 8 k-points, moved a quarter of a step off Γ. The 4f shell of Gd is held in the core. The learned potential PET-MAD relaxed all 13 distinct arrangements of the added and missing atoms. It then searched for distortions from 215 shaken starts, and PBEsol relaxed its lowest 3 minima and went on from the lowest. The arrangements had two searches, of which the second and longer favoured symmetric ones, and replaced the first only if PBEsol put it 3 meV per formula unit lower. Each functional relaxed the atoms and the lattice itself, and went on downhill wherever a vibration at Γ was unstable, alone or with a strain, whose stiffness was taken from the learned potential. So only distortions with this cell's period were tried. Since the functionals then had different forms of the anatase cell, r²SCAN+rVV10, PBEsol and the LDA each relaxed another functional's form too. That gave no minimum of this phase over 0.5 meV per formula unit below the one that each functional already had, which may be such a form itself. Force constants are by central differences: along all 66 directions in PBEsol, and along the soft and polar ones (40 in r²SCAN+rVV10 and 27 in the LDA) in the others, with PBEsol's between the rest. Optical permittivities and Born charges are by perturbation theory, which VASP doesn't have for meta-GGAs. So each permittivity that is labelled r²SCAN+rVV10 has that functional's structure and forces, but PBEsol's optical part and Born charges on that structure. For fields of 1 MV/cm, the atoms are relaxed at fixed strain under the field's forces on their zero-field Born charges, with the symmetry that the field leaves. Gaps are on a finer mesh through Γ. A hybrid's is for the r²SCAN+rVV10 structure, as PBEsol's gap there plus the hybrid's change from it on a coarse mesh. The dielectric-dependent hybrid is PBE0 with its share of exact exchange set to 1 over PBEsol's mean optical permittivity there.", "definitions": "Permittivities are relative and at fixed strain, for one domain with classical ions at 0 K, and have no part from moving walls, hopping defects or carriers. a, b and c are the conventional axes of the ideal anatase structure, as this cell deforms them. Where it shears them, values along a, b and c are along the three perpendicular directions that lie nearest to them. A mean is a third of the trace. A numerical range is for every force constant being 0.1 eV/Å² stiffer or softer, and a permittivity is given as over a value where a direction that carries a dipole is too flat to resolve. The permittivity between two fields is the change in electric displacement over the change in field, each applied to the relaxed cell. An axis's soft mode is the lowest transverse vibration that gives at least a tenth of the ions' permittivity along it, or else the one that gives most. Where several give about a tenth, a slight change in the forces can change which that is. A negative frequency is an imaginary one. A polar distortion is one that allows a polarisation which the ions on their ideal sites wouldn't, and may be only a dopant's off-centring. Shifts are from the nearest ideal sites, less the anions' mean shift. Their polarisation has no part from the electrons, and includes that of the atoms that move around a dopant or vacancy, which isn't ferroelectricity. Space groups hold within 0.012 Å, and coordinations are Hoppe's effective ones. A cell's framework is the bonds of the cations on Ti's sites, up to 1.3 times each one's mean length. The cell counts as its phase while it keeps most of the ideal framework's bonds, gains few others, and keeps roughly its shape, so it may be tilted, distorted, or rebuilt around a dopant.", "known_errors": ["Against measurements, where the first method is judged by marks that were set beforehand. In these checks alone, a cell with any polar distortion counts as having a 1/ε of 0, since none of the measured crystals is ferroelectric.", "1/ε of rutile, anatase, SnO₂ and GeO₂ at room temperature, in r²SCAN+rVV10, PBEsol and the LDA: 7 values are off by a mean 27%, 31% and 21%, or with signs −23%, −31% and −19% (mark 20%). That misses.", "1/ε of rutile, titanates and BaZrO₃ under 50 K, in r²SCAN+rVV10, PBEsol and the LDA: 6 values are off by a mean 32%, 49% and 31%, or with signs −27%, −49% and −2.7% (mark 20%). That misses.", "1/ε between undoped oxides or their axes, in r²SCAN+rVV10, PBEsol and the LDA: 20 changes are off by 23%, 24% and 26% of their mean size (mark 50%); the sign is right in 20, 20 and 20 of 20 (mark 80%). That passes. Scored again afterwards, with each polar cell's own permittivity: 20 changes are off by 24%, 26% and 26% of their mean size; the sign is right in 20, 19 and 20 of 20.", "1/ε with doping or alloying, in rutile, perovskites and MgO, where Al in rutile has only a sign, in r²SCAN+rVV10, PBEsol and the LDA: 7 changes are off by 132%, 122% and 136% of their mean size (mark 50%); the sign is right in 8, 5 and 7 of 10 (mark 80%). That misses. Scored again afterwards, with each polar cell's own permittivity: 7 changes are off by 62%, 72% and 63% of their mean size; the sign is right in 8, 6 and 7 of 10.", "SrTiO₃'s permittivity between ±1 MV/cm at room temperature, from a fit that is probably extrapolated, and which of two directions in rutile a field lowers more, in r²SCAN+rVV10, PBEsol and the LDA: 1 value is off by 39%, 54% and 17%, or with signs 39%, 54% and 17% (mark 30%); the sign is right in 1, 1 and 1 of 1 (mark 100%). That misses.", "Undoped oxides' soft modes at room temperature, in r²SCAN+rVV10, PBEsol and the LDA: 11 values are off by a mean 17%, 27% and 15%, or with signs −14%, −27% and −9% (mark 15%). That misses.", "Undoped oxides' lattice constants at room temperature, in r²SCAN+rVV10, PBEsol and the LDA: 12 values are off by a mean 0.2%, 0.3% and 1.2%, or with signs −0.2%, −0.3% and −1.2% (mark 0.5%). That passes.", "Undoped oxides' optical permittivity, which for the first method is PBEsol's on its structure, in r²SCAN+rVV10, PBEsol and the LDA: 7 values are off by a mean 15%, 16% and 15%, or with signs 15%, 16% and 15% (mark 10%). That misses.", "Undoped oxides' gaps, mostly optical ones, in HSE06, the dielectric-dependent hybrid, r²SCAN+rVV10, PBEsol and the LDA: 18 values are off by a mean 8%, 6%, 29%, 42% and 40%, or with signs −2.6%, 3.0%, −29%, −42% and −40% (mark 10%); 11 changes are off by 38%, 20%, 38%, 48% and 43% of their mean size (mark 50%); the sign is right in 10, 11, 10, 9 and 10 of 11 (mark 80%). That passes.", "A ferroelectric cell's permittivity is that of one frozen domain. So a dopant or strain that makes it more polar can lower it here, and yet raise it at room temperature, by bringing the Curie point nearer. No such permittivity has a check against measurements.", "A finer k-mesh moved a soft mode's force constant by up to 0.1 eV/Å² in rutile, anatase and SrTiO₃, which is about 3% of a permittivity of 100, and 30% of one of 1,000. Equivalent axes can differ by as much. Four cases were repeated whole on finer meshes, which moved their gaps by under 1%.", "In the first 63 repeats in Quantum ESPRESSO, with other potentials, PBEsol's 1/ε differed by a median 3%. Soft crystals differed more: KTaO₃'s permittivity was about 330 here and 2,500 there, and BaO's 109 and 75.", "A doped cell is one arrangement, and not an average over them. So the arrangement, and the cell's shape, can decide the sign of a change, and of a trend with the share.", "The learned potential slightly favours polar forms. Of the first 135 cells that were searched again from another seed, two ended lower, by 1 and 4 meV per formula unit. "], "doubts": ["Some of these results are doubtful; see the notes after them."], "static_permittivity_along_a_b_c": {"PBEsol": [20.5, 23.0, 23.9], "LDA": [27.2, 24.5, 25.8]}, "mean_static_permittivity": {"PBEsol": 22.5, "LDA": 25.8}, "principal_static_permittivities": {"PBEsol": [18.1, 22.5, 26.8], "LDA": [21.2, 25.2, 31.0]}, "optical_permittivity_along_a_b_c": {"PBEsol": [5.21, 5.59, 5.43], "LDA": [5.68, 5.77, 5.72]}, "along each form's most polarisable axis (a in r²SCAN+rVV10; c in PBEsol and the LDA, by PBEsol's values)": {"static_permittivity's_numerical_range": {"PBEsol": [23.0, 25.2], "LDA": [25.0, 26.9]}, "permittivity_between_fields_of_±1_MV_per_cm": {"PBEsol": 23.8, "LDA": 25.8}, "energy_stored_in_each_field_J_per_cm3": {"PBEsol": [1.01, 1.0], "LDA": [1.1, 1.1]}}, "the_cell's_lowest_and_highest_optical_vibration_per_cm": {"PBEsol": [60, 888]}, "gap_eV": {"PBEsol": 2.93, "LDA": 2.8, "HSE06": 4.56, "dielectric-dependent hybrid": 4.63}, "space_group": {"r²SCAN+rVV10": "P1, with a polar distortion", "PBEsol": "P1, with a polar distortion", "LDA": "P1, with a polar distortion"}, "a_b_c_A": {"PBEsol": [3.714, 3.505, 10.719], "LDA": [3.552, 3.513, 10.538]}, "angles_deg": {"PBEsol": [95.8, 86.1, 88.9], "LDA": [94.7, 85.1, 90.0]}, "volume_per_formula_unit_A3": {"PBEsol": 34.61, "LDA": 32.65}, "changes": {"from": "anatase TiO₂, stress-free", "1000 over the mean static permittivity": {"PBEsol": 25.2, "LDA": 16.3, "methods_agree_on_the_sign": "yes"}, "the permittivity between fields of ±1 MV/cm along the most polarisable axis": {"PBEsol": -38.8, "LDA": -27.3, "methods_agree_on_the_sign": "yes"}, "the gap, in eV": {"PBEsol": 0.79, "LDA": 0.69, "HSE06": 0.87, "dielectric-dependent hybrid": 1.13, "methods_agree_on_the_sign": "yes"}}, "notes_on_the_results": {"doubts": ["The anatase cell ends in another form in r²SCAN+rVV10 than in PBEsol and the LDA, so their values are for different structures, in which some distances differ by about 0.6 Å or more, even at one volume.", "From one start PBEsol relaxed the anatase cell into another structure, 156 meV per formula unit lower.", "From some starts the learned potential relaxed the anatase cell into another structure, which it put about 118 meV per formula unit lower, so that cell is probably only metastable.", "The anatase cell may be better seen as another phase, since in PBEsol and the LDA 1 of its Ti's octahedra has twisted into a trigonal prism.", "The anatase cell is partly rebuilt, since in r²SCAN+rVV10 its framework has 6 bonds that the ideal phase lacks.", "The anatase cell is partly rebuilt, since in PBEsol its framework has 4 bonds that the ideal phase lacks.", "The anatase cell is partly rebuilt, since in the LDA its framework has 5 bonds that the ideal phase lacks.", "The anatase cell is at the edge of what counts as that phase, since in r²SCAN+rVV10 its bonds or its shape have changed by more than the search itself allowed."]}, "run_times": ["a search with the learned potential PET-MAD (23 atoms): 202 s on 16 vCPUs (AMD EPYC).", "a search with the learned potential PET-MAD (23 atoms): 293 s on 32 vCPUs (AMD EPYC).", "PBEsol relaxation in VASP, 6 runs (23 atoms): 238 to 1,213 s each on 16 vCPUs (AMD EPYC, Intel Xeon).", "PBEsol forces on displaced atoms in VASP, 5 runs (23 atoms): 832 to 1,431 s each on 16 vCPUs (AMD EPYC).", "r²SCAN+rVV10 relaxation in VASP, 5 runs (23 atoms): 865 to 1,251 s each on 16 vCPUs (AMD EPYC, Intel Xeon).", "PBEsol permittivity and Born charges by perturbation theory in VASP, 2 runs (23 atoms): 488 to 508 s each on 16 vCPUs (AMD EPYC).", "r²SCAN+rVV10 forces on displaced atoms in VASP, 12 runs (23 atoms): 405 to 1,274 s each on 16 vCPUs (AMD EPYC, Intel Xeon).", "LDA relaxation in VASP, 2 runs (23 atoms): 391 to 630 s each on 16 vCPUs (AMD EPYC).", "LDA forces on displaced atoms in VASP, 4 runs (23 atoms): 114 to 1,273 s each on 16 vCPUs (AMD EPYC).", "r²SCAN+rVV10 relaxation under constant forces in VASP, 2 runs (23 atoms): 850 to 895 s each on 16 vCPUs (AMD EPYC, Intel Xeon).", "r²SCAN+rVV10 levels on a fine mesh in VASP (23 atoms): 411 s on 16 vCPUs (Intel Xeon).", "PBEsol relaxation under constant forces in VASP, 2 runs (23 atoms): 91 to 160 s each on 16 vCPUs (AMD EPYC, Intel Xeon).", "PBEsol levels on a fine mesh in VASP, 2 runs (23 atoms): 206 to 240 s each on 16 vCPUs (AMD EPYC).", "LDA permittivity and Born charges by perturbation theory in VASP (23 atoms): 475 s on 16 vCPUs (AMD EPYC).", "LDA relaxation under constant forces in VASP, 2 runs (23 atoms): 92 to 192 s each on 16 vCPUs (AMD EPYC, Intel Xeon).", "LDA levels on a fine mesh in VASP (23 atoms): 271 s on 16 vCPUs (AMD EPYC).", "HSE06 single point in VASP (23 atoms): 723 s on 32 vCPUs (AMD EPYC).", "dielectric-dependent hybrid single point in VASP (23 atoms): 667 s on 32 vCPUs (AMD EPYC).", "a relaxation with the learned potential PET-MAD (23 atoms): 52 s on 8 vCPUs (Intel Xeon)."]}